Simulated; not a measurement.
{"formula": "La2Pd5Sn3", "space_group": "Ibam", "property": "plasma frequency and Fermi velocity", "method": {"name": "r²SCAN", "program": "The DFT code and BoltzTraP2 26.3.1", "known_error": "In our tests on 28 metals, its plasma frequencies missed the measured ones by 13% in the median and were mostly too high, most of all in the magnets Fe and FeSn, at 1.7 and 2.6 times the measured."}, "notes": ["BoltzTraP2 interpolated the bands from 662 irreducible k-points. The sums over the Fermi surface are at 300 K, without spin–orbit coupling. The plasma frequency is Drude's, unscreened. All electrons are taken to have one mean free path λ, which isn't calculated. Correlations that make electrons heavier are left out."], "values": {"plasma_frequency_eV": 2.61, "rms_fermi_velocity_1e5_m_per_s": 2.85, "resistivity_times_mean_free_path_1e-16_ohm_m2": 23.3, "lowest_plasma_frequency_eV": 2.45, "highest_plasma_frequency_eV": 2.9, "resistivity_times_mean_free_path_along_best_axis_1e-16_ohm_m2": 18.4, "resistivity_times_mean_free_path_along_worst_axis_1e-16_ohm_m2": 29.3}, "structure": {"cell": {"a": 11.008, "b": 12.595, "c": 6.333}, "sites": [["La", "8j", 0.2303, 0.1283, 0], ["Pd", "4a", 0, 0, 0.25], ["Pd", "8g", 0, 0.284, 0.25], ["Pd", "8j", 0.1667, 0.397, 0], ["Sn", "4b", 0.5, 0, 0.25], ["Sn", "8j", 0.1022, 0.8566, 0]], "relaxed_in": "r²SCAN", "starting_structure": "a calculated one from the Alexandria database"}, "ground_state": {"method": "r²SCAN", "program": "dft", "energy_above_hull_meV_per_atom": 53, "magnetic_order": "none"}, "notes_on_the_results": {"notes": ["The plasma frequency is 2.90 eV along c, 2.45 along b and 2.45 along a, with a root mean square of 2.61. On their own k-mesh, these sums have 0.71 states per eV and atom at the Fermi level.", "The resistivity times λ is 18.4 × 10⁻¹⁶ Ω m² along c, 24.7 along b and 29.3 along a, with a harmonic mean of 23.3."]}, "run_times": {"this_property": ["r²SCAN single point with band energies, 8 runs (20 atoms, 96 k-points): from 39 s (bands at 38 k-points) to 2.5 min (bands at 231 k-points) on 16 vCPUs (Intel Xeon), summing to 12 min.", "BoltzTraP2, band interpolation and Boltzmann transport, 4 runs (20 atoms): from 2 s (9 bands, 38 irreducible k-points) to 4 s (10 bands, 662 irreducible k-points) on 4 vCPUs (Intel Xeon), summing to 13 s.", "Together these used 3.1 vCPU-hours."]}}